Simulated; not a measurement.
{"formula": "BaTaO3", "space_group": "Pm-3m", "property": "shifts of the vibrations at Γ with pressure", "method": {"name": "harmonic modes at Γ, from force constants by perturbation theory in r²SCAN, in cells with 2% less and more volume, with the shape and atoms relaxed", "program": "The DFT code, with our own scripts for the modes and their slopes", "known_error": "In our only test on a metal, Sb, the slope was nearly twice the measured one, while in 14 insulators without moments, half of 62 measured slopes, all under 10 cm⁻¹ per GPa, were met within 0.4."}, "notes": ["A Grüneisen parameter is −d ln ν/d ln V, and a slope is that times the frequency over the bulk modulus, both at zero pressure and 0 K.", "In our tests, two codes' Grüneisen parameters differed by up to 0.15 for lines above 170 cm⁻¹, and mostly by up to 0.4 for those from 90 to 150, and none under 90 was compared. For a line near 90 cm⁻¹ that pressure softens fast, they were −5.9 and −4.4.", "In our tests on 20 non-magnetic metals in r²SCAN, 1.5 times the k-points along each axis changed the highest line's Grüneisen parameter by 3% or less in 18, and by 10 and 14% in the other two.", "The k-points can move a metal's low modes far: in our tests a denser mesh raised one by half in one metal, and made a large imaginary one real in another.", "The values leave out spin–orbit coupling."], "caution": "Some of these results are doubtful; see the notes after them.", "values": {"highest_mode_slope_cm-1_per_GPa": 7.2, "highest_mode_gruneisen_parameter": 2.54, "least_gruneisen_parameter_of_modes_from_50_cm-1": 0.58, "modes": [{"frequency_cm-1": 125, "symmetry": "T1u", "allowed_in": "infrared", "gruneisen_parameter": 2.3, "slope_cm-1_per_GPa": 1.5, "kinetic_energy_and_motion": "Ba 62%, Ta 31%"}, {"frequency_cm-1": 346, "symmetry": "T2u", "allowed_in": "neither Raman nor infrared", "gruneisen_parameter": 0.58, "slope_cm-1_per_GPa": 1.0, "kinetic_energy_and_motion": "O 100%"}, {"frequency_cm-1": 354, "symmetry": "T1u", "allowed_in": "infrared", "gruneisen_parameter": 1.18, "slope_cm-1_per_GPa": 2.1, "kinetic_energy_and_motion": "O 82%, Ta 18%"}, {"frequency_cm-1": 552, "symmetry": "T1u", "allowed_in": "infrared", "gruneisen_parameter": 2.54, "slope_cm-1_per_GPa": 7.2, "kinetic_energy_and_motion": "O 98%; stretches Ta–O"}], "bulk_modulus_GPa": 195}, "structure": {"cell": {"a": 4.092}, "sites": [["Ba", "1a", 0, 0, 0], ["Ta", "1b", 0.5, 0.5, 0.5], ["O", "3c", 0, 0.5, 0.5]], "relaxed_in": "r²SCAN", "starting_structure": "a calculated one from the Materials Project"}, "ground_state": {"method": "r²SCAN", "program": "dft", "energy_above_hull_meV_per_atom": 40, "magnetic_order": "none"}, "notes_on_the_results": {"notes": ["If it's really a metal, free electrons largely hide the infrared lines.", "A separate calculation of its harmonic spectrum, by frozen waves, found no imaginary mode at its own wavevectors."]}, "run_times": {"this_property": ["r²SCAN relaxation in a fixed cell, 3 runs (5 atoms, 1,372 k-points, 1 step): 9 to 11 s each on 4 vCPUs (Intel Xeon), summing to 30 s.", "r²SCAN DFPT Γ-point phonons with their ground state, 3 runs (5 atoms, 1,372 k-points): 66 to 76 s each on 16 vCPUs (Intel Xeon), summing to 3.5 min.", "Together these used 59 vCPU-minutes."]}}